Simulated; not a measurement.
{"series": "Guests in place of Hf at the (101) twin boundary of HfO2 (monoclinic)", "what_changes": "the guest or its charge", "about": "These values are gathered from the members' own records, and the series may have further members that aren't given here. A pair of members is compared in the methods that have both. The methods disagree on it if two put it in opposite orders, each by more than any stated margin, and it's otherwise too close to tell if one is within that margin. Signs are counted likewise. A percentage is null where the mean size is within the margin. Agreement between methods doesn't show that they're right.", "quantities": [{"quantity": "segregation energy, in eV: the guest's lowest form at the boundary less its lowest in the bulk, so negative where it's bound", "methods_and_checks": ["r²SCAN relaxations, from a learned potential's search, with the other methods as single points on those structures, scaled to their own lattices. They're at 0 K, with one guest in a small periodic cell. DD-PBE0 is the dielectric-dependent hybrid, with 22.0% of exact exchange, from r²SCAN's ε∞ of the crystal. A guest is kept to its named sort of site, in the bulk too, though it may prefer another. In our tests on 5 cases in oxides, twice the area moved the lowest segregation energy by 0.07 eV on average (12% of the mean size, and at most 0.29 eV). Harder searches on other potentials found a form over 0.05 eV lower, in the bulk or at the boundary, in none of 12 random cases. Our segregation energies in oxides have no lab check, as we found no usable measurement."], "members": [{"member": "Al in place of Hf, at charge -1", "r²SCAN": -0.6, "HSE06": -0.64, "DD-PBE0": -0.63, "PBEsol": -0.55}, {"member": "Si in place of Hf, at charge 0", "r²SCAN": -1.15, "HSE06": -1.16, "DD-PBE0": -1.16, "PBEsol": -0.91}, {"member": "Zr in place of Hf, at charge 0", "r²SCAN": -0.05, "HSE06": -0.04, "DD-PBE0": -0.04, "PBEsol": -0.04}, {"member": "La in place of Hf, at charge -1", "r²SCAN": -0.83, "HSE06": -0.78, "DD-PBE0": -0.78, "PBEsol": -0.78}], "agreement": {"margin": 0.05, "all methods": {"on_each_member's_sign": {"agree": 3, "disagree": 0, "too_close_to_tell": 1}, "on_each_pair's_order": {"agree": 6, "disagree": 0}}, "HSE06 against r²SCAN": {"on_each_member's_sign": {"agree": 3, "disagree": 0, "too_close_to_tell": 1}, "on_each_pair's_order": {"agree": 6, "disagree": 0}, "mean_difference": 0.0025, "mean_absolute_difference_as_percent_of_the_mean_size": 4.2, "mean_absolute_difference_in_changes_between_members_as_percent_of_their_mean_size": 8.2}, "DD-PBE0 against r²SCAN": {"on_each_member's_sign": {"agree": 3, "disagree": 0, "too_close_to_tell": 1}, "on_each_pair's_order": {"agree": 6, "disagree": 0}, "mean_difference": 0.005, "mean_absolute_difference_as_percent_of_the_mean_size": 3.8, "mean_absolute_difference_in_changes_between_members_as_percent_of_their_mean_size": 7.4}, "PBEsol against r²SCAN": {"on_each_member's_sign": {"agree": 3, "disagree": 0, "too_close_to_tell": 1}, "on_each_pair's_order": {"agree": 6, "disagree": 0}, "mean_difference": 0.0875, "mean_absolute_difference_as_percent_of_the_mean_size": 13.3, "mean_absolute_difference_in_changes_between_members_as_percent_of_their_mean_size": 19.5}}}, {"quantity": "change in the ideal work of separation, in eV for each guest, when the boundary is parted into two free faces, with the guest in its lowest form on or just under either face", "methods_and_checks": ["r²SCAN relaxations, from a learned potential's search, with the other methods as single points on those structures, scaled to their own lattices. They're at 0 K, with one guest in a small periodic cell. DD-PBE0 is the dielectric-dependent hybrid, with 22.0% of exact exchange, from r²SCAN's ε∞ of the crystal. A guest is kept to its named sort of site, in the bulk too, though it may prefer another. In our tests on 5 cases in oxides, twice the area moved the lowest segregation energy by 0.07 eV on average (12% of the mean size, and at most 0.29 eV). Harder searches on other potentials found a form over 0.05 eV lower, in the bulk or at the boundary, in none of 12 random cases. Too few measurements could be compared to pass or fail our changes to cohesion in oxides. r²SCAN had the wrong sign for the only guest with a value, which loose tests find to strengthen Al₂O₃'s boundaries."], "members": [{"member": "Si in place of Hf, at charge 0", "r²SCAN": -1.01, "HSE06": -1.0, "DD-PBE0": -0.99, "PBEsol": -1.1}, {"member": "Zr in place of Hf, at charge 0", "r²SCAN": -0.05, "HSE06": -0.07, "DD-PBE0": -0.06, "PBEsol": -0.05}], "agreement": {"margin": 0.05, "all methods": {"on_each_member's_sign": {"agree": 1, "disagree": 0, "too_close_to_tell": 1}, "on_each_pair's_order": {"agree": 1, "disagree": 0}}, "HSE06 against r²SCAN": {"on_each_member's_sign": {"agree": 1, "disagree": 0, "too_close_to_tell": 1}, "on_each_pair's_order": {"agree": 1, "disagree": 0}, "mean_difference": -0.005, "mean_absolute_difference_as_percent_of_the_mean_size": 2.8, "mean_absolute_difference_in_changes_between_members_as_percent_of_their_mean_size": 3.1}, "DD-PBE0 against r²SCAN": {"on_each_member's_sign": {"agree": 1, "disagree": 0, "too_close_to_tell": 1}, "on_each_pair's_order": {"agree": 1, "disagree": 0}, "mean_difference": 0.005, "mean_absolute_difference_as_percent_of_the_mean_size": 2.8, "mean_absolute_difference_in_changes_between_members_as_percent_of_their_mean_size": 3.1}, "PBEsol against r²SCAN": {"on_each_member's_sign": {"agree": 1, "disagree": 0, "too_close_to_tell": 1}, "on_each_pair's_order": {"agree": 1, "disagree": 0}, "mean_difference": -0.045, "mean_absolute_difference_as_percent_of_the_mean_size": 8.5, "mean_absolute_difference_in_changes_between_members_as_percent_of_their_mean_size": 9.4}}}]}